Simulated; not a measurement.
{"material": "amorphous Ca₀.₇Zr₀.₃O₁.₃ on 4H-SiC", "family": "amorphous insulators on GaN and silicon carbide", "design": {"channel": "4H-SiC", "host": "Ca", "guest": "Zr", "share": 0.3, "nitrogen": 0}, "what": "one periodic stack of amorphous Ca₀.₇Zr₀.₃O₁.₃ and 4H-SiC(0001), with two interfaces", "formula": "Ca30Zr13C120H24O68Si120", "method": "Quenched from the melt with the learned potential PET-MAD, and partly relaxed in r²SCAN with the channel's inner planes held. The barriers use this stack's line-up, HSE06 edges for the channel, and dielectric-dependent PBE0 edges for the vibrating glass. The channel is two mirrored halves, whose backs are capped with hydrogen and face each other across a gap.", "check_against_measurements": {"summary": "Barriers for holes were compared with 18 photoemission values from three groups, mostly of simple oxides on GaN. A change of insulator within one group's values was 0.63 eV off, against 1.03 eV for predicting no change, but among the metal oxides alone it was hardly better than predicting no change. Barriers for electrons failed the same check (1.6 eV off, no better than no change), and oxynitrides, the interface's own dipole and the other properties are unchecked.", "properties": {"barrier for holes": {"bar": "missed, with an error in a change of 0.63 eV, where 0.5 was allowed and predicting no change gives 1.03", "least_change_taken_as_resolved": "0.65 eV"}}, "failed": {"barrier for electrons": "an error in a change of 1.63 eV, against a bar of 0.50 and 1.60 for predicting no change"}}, "known_limit": "Against 12 measured cases on GaN and SiC, ten of this method's conduction edges were within about 0.8 eV, as often high as low. MgO's was about 3 eV too low, and that of an oxide of Al and Ti 1.5 eV too high. So a change in the barrier for electrons between insulators was no better than predicting none.", "caveats": ["By our own rule, a cell is partly crystallised if its cations' strongest Bragg peak is over half a perfect crystal's. Glassy ones have 0.15 to 0.4 of it, and some lie between.", "The hybrid's gaps of these glasses can miss those of real films by about 2 eV either way. Silica's is 9.9 eV against a measured 8.9 (Afanas'ev and Stesmans, 2000), and MgO's barriers on GaN are 2.3 eV for holes and 0.1 for electrons, against a measured 1.2 and 2.8 (Supardan and colleagues, 2019)."], "quench_ps": 13.8, "partly_crystallised": false, "strongest_bragg_peak_of_the_cations": 0.471, "barriers_ev": {"electrons": 0.142, "holes": 2.302}, "r2scan_gap_at_one_k_point_ev": 1.809, "largest_force_left_ev_angstrom": 0.042, "structure_from_learned_potential": {"lattice_angstrom": [[9.228, 5.328, 0.0], [-9.228, 5.328, 0.0], [0.0, 0.0, 47.782]], "sites_fractional": [["Si", 0.9981, 0.4994, 0.5742], ["Si", 0.1641, 0.8304, 0.5749], ["Si", 0.0005, 0.9987, 0.5752], ["Si", 0.1633, 0.327, 0.5741], ["Si", 0.3346, 0.6655, 0.5743], ["Si", 0.3326, 0.1667, 0.5745], ["Si", 0.4982, 0.5001, 0.5749], ["Si", 0.667, 0.8352, 0.5658], ["Si", 0.5001, 0.0028, 0.5744], ["Si", 0.6664, 0.3318, 0.5753], ["Si", 0.8347, 0.6686, 0.5734], ["Si", 0.8307, 0.1675, 0.5745], ["C", 0.1672, 0.6658, 0.5611], ["C", 0.3313, 0.9977, 0.5612], ["C", 0.1648, 0.1631, 0.5603], ["C", 0.332, 0.4982, 0.561], ["C", 0.4991, 0.834, 0.5603], ["C", 0.5007, 0.3349, 0.5612], ["C", 0.6664, 0.6667, 0.5605], ["C", 0.835, 0.0017, 0.5606], ["C", 0.6656, 0.1666, 0.5604], ["C", 0.8322, 0.5004, 0.5609], ["C", 0.0002, 0.8332, 0.5606], ["C", 0.998, 0.3327, 0.5608], ["Si", 0.1664, 0.6662, 0.5213], ["Si", 0.3326, 0.9998, 0.5215], ["Si", 0.1666, 0.1659, 0.5212], ["Si", 0.3324, 0.4988, 0.5214], ["Si", 0.499, 0.8336, 0.5202], ["Si", 0.4997, 0.3333, 0.5216], ["Si", 0.6665, 0.6657, 0.5202], ["Si", 0.8347, 0.0014, 0.5204], ["Si", 0.6664, 0.1673, 0.5212], ["Si", 0.8332, 0.4997, 0.5213], ["Si", 0.001, 0.8337, 0.5212], ["Si", 0.9995, 0.3336, 0.5213], ["C", 0.1667, 0.5, 0.5078], ["C", 0.3333, 0.8333, 0.5078], ["C", 0.1667, 1.0, 0.5078], ["C", 0.3333, 0.3333, 0.5078], ["C", 0.5, 0.6667, 0.5078], ["C", 0.5, 0.1667, 0.5078], ["C", 0.6667, 0.5, 0.5078], ["C", 0.8333, 0.8333, 0.5078], ["C", 0.6667, 1.0, 0.5078], ["C", 0.8333, 0.3333, 0.5078], ["C", 0.0, 0.6667, 0.5078], ["C", 0.0, 0.1667, 0.5078], ["Si", 0.1667, 0.5, 0.4681], ["Si", 0.3333, 0.8333, 0.4681], ["Si", 0.1667, 1.0, 0.4681], ["Si", 0.3333, 0.3333, 0.4681], ["Si", 0.5, 0.6667, 0.4681], ["Si", 0.5, 0.1667, 0.4681], ["Si", 0.6667, 0.5, 0.4681], ["Si", 0.8333, 0.8333, 0.4681], ["Si", 0.6667, 1.0, 0.4681], ["Si", 0.8333, 0.3333, 0.4681], ["Si", 0.0, 0.6667, 0.4681], ["Si", 0.0, 0.1667, 0.4681], ["C", 0.1667, 0.6667, 0.4549], ["C", 0.3333, 0.0, 0.4549], ["C", 0.1667, 0.1667, 0.4549], ["C", 0.3333, 0.5, 0.4549], ["C", 0.5, 0.8333, 0.4549], ["C", 0.5, 0.3333, 0.4549], ["C", 0.6667, 0.6667, 0.4549], ["C", 0.8333, 0.0, 0.4549], ["C", 0.6667, 0.1667, 0.4549], ["C", 0.8333, 0.5, 0.4549], ["C", 0.0, 0.8333, 0.4549], ["C", 0.0, 0.3333, 0.4549], ["Si", 0.1667, 0.6667, 0.4154], ["Si", 0.3333, 0.0, 0.4154], ["Si", 0.1667, 0.1667, 0.4154], ["Si", 0.3333, 0.5, 0.4154], ["Si", 0.5, 0.8333, 0.4154], ["Si", 0.5, 0.3333, 0.4154], ["Si", 0.6667, 0.6667, 0.4154], ["Si", 0.8333, 0.0, 0.4154], ["Si", 0.6667, 0.1667, 0.4154], ["Si", 0.8333, 0.5, 0.4154], ["Si", 0.0, 0.8333, 0.4154], ["Si", 0.0, 0.3333, 0.4154], ["C", 1.0, 0.5, 0.4024], ["C", 0.1667, 0.8333, 0.4024], ["C", 0.0, 0.0, 0.4024], ["C", 0.1667, 0.3333, 0.4024], ["C", 0.3333, 0.6667, 0.4024], ["C", 0.3333, 0.1667, 0.4024], ["C", 0.5, 0.5, 0.4024], ["C", 0.6667, 0.8333, 0.4024], ["C", 0.5, 1.0, 0.4024], ["C", 0.6667, 0.3333, 0.4024], ["C", 0.8333, 0.6667, 0.4024], ["C", 0.8333, 0.1667, 0.4024], ["Si", 1.0, 0.5, 0.3627], ["Si", 0.1667, 0.8333, 0.3627], ["Si", 0.0, 0.0, 0.3627], ["Si", 0.1667, 0.3333, 0.3627], ["Si", 0.3333, 0.6667, 0.3627], ["Si", 0.3333, 0.1667, 0.3627], ["Si", 0.5, 0.5, 0.3627], ["Si", 0.6667, 0.8333, 0.3627], ["Si", 0.5, 1.0, 0.3627], ["Si", 0.6667, 0.3333, 0.3627], ["Si", 0.8333, 0.6667, 0.3627], ["Si", 0.8333, 0.1667, 0.3627], ["C", 0.1667, 0.6667, 0.3495], ["C", 0.3333, 0.0, 0.3495], ["C", 0.1667, 0.1667, 0.3495], ["C", 0.3333, 0.5, 0.3495], ["C", 0.5, 0.8333, 0.3495], ["C", 0.5, 0.3333, 0.3495], ["C", 0.6667, 0.6667, 0.3495], ["C", 0.8333, 0.0, 0.3495], ["C", 0.6667, 0.1667, 0.3495], ["C", 0.8333, 0.5, 0.3495], ["C", 0.0, 0.8333, 0.3495], ["C", 0.0, 0.3333, 0.3495], ["H", 0.1667, 0.6667, 0.3272], ["H", 0.3333, 0.0, 0.3272], ["H", 0.1667, 0.1667, 0.3272], ["H", 0.3333, 0.5, 0.3272], ["H", 0.5, 0.8333, 0.3272], ["H", 0.5, 0.3333, 0.3272], ["H", 0.6667, 0.6667, 0.3272], ["H", 0.8333, 0.0, 0.3272], ["H", 0.6667, 0.1667, 0.3272], ["H", 0.8333, 0.5, 0.3272], ["H", 0.0, 0.8333, 0.3272], ["H", 0.0, 0.3333, 0.3272], ["Si", 0.9975, 0.5021, 0.0008], ["Si", 0.1696, 0.8344, 0.9982], ["Si", 0.9986, 0.0003, 0.9974], ["Si", 0.1679, 0.3338, 1.0], ["Si", 0.335, 0.6716, 0.0001], ["Si", 0.3371, 0.1706, 0.9979], ["Si", 0.4979, 0.5056, 0.998], ["Si", 0.6689, 0.8376, 0.999], ["Si", 0.5019, 0.0027, 0.0082], ["Si", 0.6673, 0.34, 0.9992], ["Si", 0.8309, 0.669, 0.9993], ["Si", 0.8369, 0.1725, 0.9998], ["C", 0.1669, 0.6691, 0.013], ["C", 0.3342, 0.0026, 0.0128], ["C", 0.1677, 0.1653, 0.012], ["C", 0.3331, 0.5032, 0.0131], ["C", 0.5026, 0.8362, 0.0139], ["C", 0.5, 0.3376, 0.0119], ["C", 0.6651, 0.6701, 0.0128], ["C", 0.8349, 0.0038, 0.0123], ["C", 0.6685, 0.1719, 0.0129], ["C", 0.8318, 0.5026, 0.0136], ["C", 0.0019, 0.8356, 0.0117], ["C", 0.0011, 0.336, 0.0135], ["Si", 0.1661, 0.6667, 0.0525], ["Si", 0.3322, 0.0004, 0.0532], ["Si", 0.1667, 0.1662, 0.0519], ["Si", 0.3332, 0.5002, 0.0524], ["Si", 0.5005, 0.8327, 0.0536], ["Si", 0.4998, 0.3349, 0.0519], ["Si", 0.6664, 0.6671, 0.0522], ["Si", 0.8345, 0.0006, 0.0521], ["Si", 0.6679, 0.1685, 0.0534], ["Si", 0.8328, 0.5009, 0.0527], ["Si", 0.0002, 0.8337, 0.0518], ["Si", 0.0007, 0.3337, 0.0527], ["C", 0.1667, 0.5, 0.0658], ["C", 0.3333, 0.8333, 0.0658], ["C", 0.1667, 1.0, 0.0658], ["C", 0.3333, 0.3333, 0.0658], ["C", 0.5, 0.6667, 0.0658], ["C", 0.5, 0.1667, 0.0658], ["C", 0.6667, 0.5, 0.0658], ["C", 0.8333, 0.8333, 0.0658], ["C", 0.6667, 1.0, 0.0658], ["C", 0.8333, 0.3333, 0.0658], ["C", 0.0, 0.6667, 0.0658], ["C", 0.0, 0.1667, 0.0658], ["Si", 0.1667, 0.5, 0.1054], ["Si", 0.3333, 0.8333, 0.1054], ["Si", 0.1667, 1.0, 0.1054], ["Si", 0.3333, 0.3333, 0.1054], ["Si", 0.5, 0.6667, 0.1054], ["Si", 0.5, 0.1667, 0.1054], ["Si", 0.6667, 0.5, 0.1054], ["Si", 0.8333, 0.8333, 0.1054], ["Si", 0.6667, 1.0, 0.1054], ["Si", 0.8333, 0.3333, 0.1054], ["Si", 0.0, 0.6667, 0.1054], ["Si", 0.0, 0.1667, 0.1054], ["C", 0.1667, 0.6667, 0.1186], ["C", 0.3333, 0.0, 0.1186], ["C", 0.1667, 0.1667, 0.1186], ["C", 0.3333, 0.5, 0.1186], ["C", 0.5, 0.8333, 0.1186], ["C", 0.5, 0.3333, 0.1186], ["C", 0.6667, 0.6667, 0.1186], ["C", 0.8333, 0.0, 0.1186], ["C", 0.6667, 0.1667, 0.1186], ["C", 0.8333, 0.5, 0.1186], ["C", 0.0, 0.8333, 0.1186], ["C", 0.0, 0.3333, 0.1186], ["Si", 0.1667, 0.6667, 0.1581], ["Si", 0.3333, 0.0, 0.1581], ["Si", 0.1667, 0.1667, 0.1581], ["Si", 0.3333, 0.5, 0.1581], ["Si", 0.5, 0.8333, 0.1581], ["Si", 0.5, 0.3333, 0.1581], ["Si", 0.6667, 0.6667, 0.1581], ["Si", 0.8333, 0.0, 0.1581], ["Si", 0.6667, 0.1667, 0.1581], ["Si", 0.8333, 0.5, 0.1581], ["Si", 0.0, 0.8333, 0.1581], ["Si", 0.0, 0.3333, 0.1581], ["C", 1.0, 0.5, 0.1711], ["C", 0.1667, 0.8333, 0.1711], ["C", 0.0, 0.0, 0.1711], ["C", 0.1667, 0.3333, 0.1711], ["C", 0.3333, 0.6667, 0.1711], ["C", 0.3333, 0.1667, 0.1711], ["C", 0.5, 0.5, 0.1711], ["C", 0.6667, 0.8333, 0.1711], ["C", 0.5, 1.0, 0.1711], ["C", 0.6667, 0.3333, 0.1711], ["C", 0.8333, 0.6667, 0.1711], ["C", 0.8333, 0.1667, 0.1711], ["Si", 1.0, 0.5, 0.2108], ["Si", 0.1667, 0.8333, 0.2108], ["Si", 0.0, 0.0, 0.2108], ["Si", 0.1667, 0.3333, 0.2108], ["Si", 0.3333, 0.6667, 0.2108], ["Si", 0.3333, 0.1667, 0.2108], ["Si", 0.5, 0.5, 0.2108], ["Si", 0.6667, 0.8333, 0.2108], ["Si", 0.5, 1.0, 0.2108], ["Si", 0.6667, 0.3333, 0.2108], ["Si", 0.8333, 0.6667, 0.2108], ["Si", 0.8333, 0.1667, 0.2108], ["C", 0.1667, 0.6667, 0.224], ["C", 0.3333, 0.0, 0.224], ["C", 0.1667, 0.1667, 0.224], ["C", 0.3333, 0.5, 0.224], ["C", 0.5, 0.8333, 0.224], ["C", 0.5, 0.3333, 0.224], ["C", 0.6667, 0.6667, 0.224], ["C", 0.8333, 0.0, 0.224], ["C", 0.6667, 0.1667, 0.224], ["C", 0.8333, 0.5, 0.224], ["C", 0.0, 0.8333, 0.224], ["C", 0.0, 0.3333, 0.224], ["H", 0.1667, 0.6667, 0.2464], ["H", 0.3333, 0.0, 0.2464], ["H", 0.1667, 0.1667, 0.2464], ["H", 0.3333, 0.5, 0.2464], ["H", 0.5, 0.8333, 0.2464], ["H", 0.5, 0.3333, 0.2464], ["H", 0.6667, 0.6667, 0.2464], ["H", 0.8333, 0.0, 0.2464], ["H", 0.6667, 0.1667, 0.2464], ["H", 0.8333, 0.5, 0.2464], ["H", 0.0, 0.8333, 0.2464], ["H", 0.0, 0.3333, 0.2464], ["O", 0.3477, 0.6759, 0.6081], ["Zr", 0.6257, 0.1558, 0.8746], ["O", 0.5002, 0.9959, 0.608], ["Ca", 0.6659, 0.1448, 0.6384], ["O", 0.3644, 0.5095, 0.7761], ["Ca", 0.6693, 0.6851, 0.6387], ["O", 0.2731, 0.6062, 0.9042], ["O", 0.0483, 0.6781, 0.7732], ["O", 0.6767, 0.3432, 0.9651], ["O", 0.427, 0.1289, 0.7517], ["O", 0.2548, 0.32, 0.722], ["O", 0.2105, 0.8671, 0.7177], ["Ca", 0.4294, 0.3575, 0.7542], ["O", 0.6665, 0.1848, 0.9161], ["O", 0.1503, 0.8184, 0.6097], ["O", 0.8881, 0.8903, 0.8576], ["Ca", 0.3646, 0.0115, 0.9325], ["Ca", 0.343, 0.8346, 0.6368], ["O", 0.9963, 0.3394, 0.9146], ["O", 0.8087, 0.1203, 0.673], ["O", 0.3497, 0.6897, 0.9667], ["Zr", 0.0747, 0.6867, 0.7002], ["O", 0.8826, 0.6609, 0.7157], ["O", 0.623, 0.3531, 0.7158], ["O", 0.388, 0.7759, 0.7843], ["Zr", 0.0538, 0.6659, 0.8165], ["O", 0.7064, 0.0656, 0.849], ["O", 0.1345, 0.638, 0.661], ["Ca", 0.5771, 0.9276, 0.8124], ["O", 0.1374, 0.8867, 0.8174], ["O", 0.6855, 0.1373, 0.7866], ["O", 0.4763, 0.4777, 0.6759], ["O", 0.6693, 0.3243, 0.6091], ["Zr", 0.664, 0.9443, 0.6965], ["Ca", 0.983, 0.2672, 0.7053], ["Zr", 0.6656, 0.5441, 0.6995], ["O", 0.3442, 0.1621, 0.9639], ["O", 0.4952, 0.5141, 0.964], ["Zr", 0.6434, 0.2326, 0.7503], ["O", 0.5075, 0.9387, 0.6713], ["Ca", 0.9812, 0.1552, 0.6387], ["Zr", 0.081, 0.476, 0.8794], ["O", 0.8348, 0.6759, 0.6078], ["O", 0.6607, 0.8449, 0.9653], ["O", 0.882, 0.3759, 0.8598], ["O", 0.9966, 0.5082, 0.6087], ["Ca", 0.7273, 0.347, 0.8156], ["O", 0.8489, 0.6087, 0.8216], ["Ca", 0.658, 0.5082, 0.9366], ["Zr", 0.8359, 0.3488, 0.9369], ["Ca", 0.7822, 0.5298, 0.8701], ["O", 0.0275, 0.8009, 0.665], ["O", 0.8225, 0.6667, 0.9656], ["Zr", 0.5089, 0.7069, 0.76], ["Zr", 0.8266, 0.0824, 0.7638], ["O", 0.6608, 0.6348, 0.8949], ["O", 0.1632, 0.9827, 0.9114], ["Ca", 0.3235, 0.5686, 0.6983], ["O", 0.1675, 0.3718, 0.6698], ["O", 0.7651, 0.542, 0.6596], ["O", 0.9874, 0.9968, 0.9628], ["O", 0.1526, 0.3135, 0.6075], ["Ca", 0.1005, 0.4906, 0.7629], ["O", 0.9868, 0.4965, 0.9667], ["O", 0.6213, 0.8806, 0.9027], ["O", 0.5128, 0.5187, 0.6086], ["O", 0.3775, 0.1639, 0.668], ["O", 0.4822, 0.7644, 0.7224], ["Ca", 0.8128, 0.6159, 0.7622], ["O", 0.831, 0.1864, 0.9659], ["Ca", 0.9484, 0.9004, 0.6992], ["Zr", 0.6861, 0.8017, 0.8717], ["O", 0.4141, 0.0046, 0.8802], ["Ca", 0.9537, 0.2406, 0.8319], ["Ca", 0.1707, 0.0082, 0.6378], ["O", 0.6053, 0.5923, 0.7385], ["Ca", 0.7965, 0.0158, 0.9366], ["O", 0.8612, 0.0182, 0.7259], ["Ca", 0.2689, 0.8909, 0.7657], ["Ca", 0.1771, 0.9387, 0.866], ["Ca", 0.4254, 0.0519, 0.703], ["Ca", 0.9264, 0.8949, 0.8125], ["O", 0.5171, 0.7356, 0.8445], ["O", 0.6311, 0.065, 0.7265], ["O", 0.6975, 0.8542, 0.7804], ["Ca", 0.1733, 0.509, 0.9443], ["O", 0.8637, 0.5245, 0.9146], ["O", 0.3342, 0.1681, 0.6081], ["O", 0.1686, 0.3287, 0.9662], ["O", 0.8921, 0.2866, 0.7487], ["O", 0.8258, 0.1575, 0.608], ["Zr", 0.2747, 0.2708, 0.6837], ["Ca", 0.1727, 0.1658, 0.9383], ["Ca", 0.1775, 0.4931, 0.632], ["O", 0.163, 0.3903, 0.8554], ["O", 0.9617, 0.1088, 0.7944], ["Ca", 0.5078, 0.3421, 0.6347], ["O", 0.9925, 0.9943, 0.609], ["O", 0.6024, 0.3061, 0.8558], ["Ca", 0.3092, 0.5482, 0.8199], ["O", 0.0872, 0.093, 0.6738], ["O", 0.1886, 0.8441, 0.9645], ["O", 0.1412, 0.685, 0.859], ["O", 0.0697, 0.4823, 0.8093], ["Ca", 0.382, 0.7853, 0.8757], ["Zr", 0.9569, 0.6399, 0.6366], ["Ca", 0.4987, 0.6901, 0.9343], ["O", 0.6601, 0.3945, 0.7754], ["O", 0.7118, 0.7826, 0.6831], ["O", 0.1146, 0.538, 0.7165], ["Ca", 0.0033, 0.7832, 0.9365]]}, "structure_after_r2scan": {"lattice_angstrom": [[9.228, 5.328, 0.0], [-9.228, 5.328, 0.0], [0.0, 0.0, 47.782]], "sites_fractional": [["Si", 0.9989, 0.4975, 0.574], ["Si", 0.1643, 0.8288, 0.5746], ["Si", 0.0002, 0.9966, 0.5749], ["Si", 0.163, 0.3252, 0.5738], ["Si", 0.3351, 0.6645, 0.574], ["Si", 0.332, 0.165, 0.5743], ["Si", 0.4979, 0.4984, 0.575], ["Si", 0.6669, 0.8339, 0.5655], ["Si", 0.5003, 0.0012, 0.5742], ["Si", 0.6669, 0.3298, 0.5751], ["Si", 0.8354, 0.6667, 0.5734], ["Si", 0.8306, 0.1651, 0.5743], ["C", 0.1673, 0.6645, 0.561], ["C", 0.3314, 0.9966, 0.5612], ["C", 0.1648, 0.1619, 0.5602], ["C", 0.3319, 0.4968, 0.5611], ["C", 0.4992, 0.8329, 0.5601], ["C", 0.5008, 0.3332, 0.5614], ["C", 0.6666, 0.6654, 0.5608], ["C", 0.835, 0.0001, 0.5604], ["C", 0.6658, 0.1651, 0.5604], ["C", 0.8325, 0.4987, 0.561], ["C", 0.0002, 0.8317, 0.5606], ["C", 0.998, 0.331, 0.5608], ["Si", 0.1664, 0.6659, 0.5214], ["Si", 0.3327, 0.9996, 0.5215], ["Si", 0.1665, 0.1654, 0.5212], ["Si", 0.3324, 0.4985, 0.5214], ["Si", 0.4991, 0.8334, 0.5201], ["Si", 0.4997, 0.3329, 0.5217], ["Si", 0.6666, 0.6656, 0.5202], ["Si", 0.8345, 0.001, 0.5202], ["Si", 0.6664, 0.167, 0.5212], ["Si", 0.8334, 0.4995, 0.5214], ["Si", 0.0011, 0.8334, 0.5212], ["Si", 0.9993, 0.3333, 0.5213], ["C", 0.1667, 0.5, 0.5078], ["C", 0.3333, 0.8333, 0.5078], ["C", 0.1667, 1.0, 0.5078], ["C", 0.3333, 0.3333, 0.5078], ["C", 0.5, 0.6667, 0.5078], ["C", 0.5, 0.1667, 0.5078], ["C", 0.6667, 0.5, 0.5078], ["C", 0.8333, 0.8333, 0.5078], ["C", 0.6667, 1.0, 0.5078], ["C", 0.8333, 0.3333, 0.5078], ["C", 0.0, 0.6667, 0.5078], ["C", 0.0, 0.1667, 0.5078], ["Si", 0.1667, 0.5, 0.4681], ["Si", 0.3333, 0.8333, 0.4681], ["Si", 0.1667, 1.0, 0.4681], ["Si", 0.3333, 0.3333, 0.4681], ["Si", 0.5, 0.6667, 0.4681], ["Si", 0.5, 0.1667, 0.4681], ["Si", 0.6667, 0.5, 0.4681], ["Si", 0.8333, 0.8333, 0.4681], ["Si", 0.6667, 1.0, 0.4681], ["Si", 0.8333, 0.3333, 0.4681], ["Si", 0.0, 0.6667, 0.4681], ["Si", 0.0, 0.1667, 0.4681], ["C", 0.1667, 0.6667, 0.4549], ["C", 0.3333, 0.0, 0.4549], ["C", 0.1667, 0.1667, 0.4549], ["C", 0.3333, 0.5, 0.4549], ["C", 0.5, 0.8333, 0.4549], ["C", 0.5, 0.3333, 0.4549], ["C", 0.6667, 0.6667, 0.4549], ["C", 0.8333, 0.0, 0.4549], ["C", 0.6667, 0.1667, 0.4549], ["C", 0.8333, 0.5, 0.4549], ["C", 0.0, 0.8333, 0.4549], ["C", 0.0, 0.3333, 0.4549], ["Si", 0.1667, 0.6667, 0.4154], ["Si", 0.3333, 0.0, 0.4154], ["Si", 0.1667, 0.1667, 0.4154], ["Si", 0.3333, 0.5, 0.4154], ["Si", 0.5, 0.8333, 0.4154], ["Si", 0.5, 0.3333, 0.4154], ["Si", 0.6667, 0.6667, 0.4154], ["Si", 0.8333, 0.0, 0.4154], ["Si", 0.6667, 0.1667, 0.4154], ["Si", 0.8333, 0.5, 0.4154], ["Si", 0.0, 0.8333, 0.4154], ["Si", 0.0, 0.3333, 0.4154], ["C", 1.0, 0.5, 0.4024], ["C", 0.1667, 0.8333, 0.4024], ["C", 0.0, 0.0, 0.4024], ["C", 0.1667, 0.3333, 0.4024], ["C", 0.3333, 0.6667, 0.4024], ["C", 0.3333, 0.1667, 0.4024], ["C", 0.5, 0.5, 0.4024], ["C", 0.6667, 0.8333, 0.4024], ["C", 0.5, 1.0, 0.4024], ["C", 0.6667, 0.3333, 0.4024], ["C", 0.8333, 0.6667, 0.4024], ["C", 0.8333, 0.1667, 0.4024], ["Si", 1.0, 0.5, 0.3627], ["Si", 0.1667, 0.8333, 0.3627], ["Si", 0.0, 0.0, 0.3627], ["Si", 0.1667, 0.3333, 0.3627], ["Si", 0.3333, 0.6667, 0.3627], ["Si", 0.3333, 0.1667, 0.3627], ["Si", 0.5, 0.5, 0.3627], ["Si", 0.6667, 0.8333, 0.3627], ["Si", 0.5, 1.0, 0.3627], ["Si", 0.6667, 0.3333, 0.3627], ["Si", 0.8333, 0.6667, 0.3627], ["Si", 0.8333, 0.1667, 0.3627], ["C", 0.1667, 0.6667, 0.3495], ["C", 0.3333, 0.0, 0.3495], ["C", 0.1667, 0.1667, 0.3495], ["C", 0.3333, 0.5, 0.3495], ["C", 0.5, 0.8333, 0.3495], ["C", 0.5, 0.3333, 0.3495], ["C", 0.6667, 0.6667, 0.3495], ["C", 0.8333, 0.0, 0.3495], ["C", 0.6667, 0.1667, 0.3495], ["C", 0.8333, 0.5, 0.3495], ["C", 0.0, 0.8333, 0.3495], ["C", 0.0, 0.3333, 0.3495], ["H", 0.1667, 0.6667, 0.3272], ["H", 0.3333, 0.0, 0.3272], ["H", 0.1667, 0.1667, 0.3272], ["H", 0.3333, 0.5, 0.3272], ["H", 0.5, 0.8333, 0.3272], ["H", 0.5, 0.3333, 0.3272], ["H", 0.6667, 0.6667, 0.3272], ["H", 0.8333, 0.0, 0.3272], ["H", 0.6667, 0.1667, 0.3272], ["H", 0.8333, 0.5, 0.3272], ["H", 0.0, 0.8333, 0.3272], ["H", 0.0, 0.3333, 0.3272], ["Si", 0.9972, 0.5004, 0.0009], ["Si", 0.1675, 0.832, 0.9985], ["Si", 0.9976, 0.999, 0.9975], ["Si", 0.1675, 0.333, 1.0], ["Si", 0.3348, 0.6711, 0.0002], ["Si", 0.3361, 0.1695, 0.9979], ["Si", 0.4975, 0.5043, 0.9982], ["Si", 0.6684, 0.8374, 0.9991], ["Si", 0.5012, 0.0013, 0.0081], ["Si", 0.6667, 0.3372, 0.9993], ["Si", 0.829, 0.6664, 0.9994], ["Si", 0.8369, 0.1707, 0.0002], ["C", 0.1663, 0.6676, 0.013], ["C", 0.3332, 0.0013, 0.0126], ["C", 0.167, 0.1645, 0.0119], ["C", 0.3328, 0.5024, 0.013], ["C", 0.502, 0.8352, 0.014], ["C", 0.4998, 0.3363, 0.0118], ["C", 0.6645, 0.6693, 0.0127], ["C", 0.8347, 0.0026, 0.0125], ["C", 0.668, 0.1701, 0.0131], ["C", 0.8314, 0.501, 0.0135], ["C", 0.0003, 0.8339, 0.0117], ["C", 0.0011, 0.3351, 0.0136], ["Si", 0.1658, 0.6661, 0.0524], ["Si", 0.3323, 0.0001, 0.0532], ["Si", 0.1666, 0.1661, 0.0518], ["Si", 0.333, 0.5001, 0.0523], ["Si", 0.5004, 0.8327, 0.0537], ["Si", 0.4998, 0.3346, 0.0518], ["Si", 0.6663, 0.6671, 0.0521], ["Si", 0.8344, 0.0002, 0.0521], ["Si", 0.6675, 0.1679, 0.0535], ["Si", 0.8326, 0.5005, 0.0526], ["Si", 0.9998, 0.8332, 0.0517], ["Si", 0.0007, 0.3335, 0.0527], ["C", 0.1667, 0.5, 0.0658], ["C", 0.3333, 0.8333, 0.0658], ["C", 0.1667, 1.0, 0.0658], ["C", 0.3333, 0.3333, 0.0658], ["C", 0.5, 0.6667, 0.0658], ["C", 0.5, 0.1667, 0.0658], ["C", 0.6667, 0.5, 0.0658], ["C", 0.8333, 0.8333, 0.0658], ["C", 0.6667, 1.0, 0.0658], ["C", 0.8333, 0.3333, 0.0658], ["C", 0.0, 0.6667, 0.0658], ["C", 0.0, 0.1667, 0.0658], ["Si", 0.1667, 0.5, 0.1054], ["Si", 0.3333, 0.8333, 0.1054], ["Si", 0.1667, 1.0, 0.1054], ["Si", 0.3333, 0.3333, 0.1054], ["Si", 0.5, 0.6667, 0.1054], ["Si", 0.5, 0.1667, 0.1054], ["Si", 0.6667, 0.5, 0.1054], ["Si", 0.8333, 0.8333, 0.1054], ["Si", 0.6667, 1.0, 0.1054], ["Si", 0.8333, 0.3333, 0.1054], ["Si", 0.0, 0.6667, 0.1054], ["Si", 0.0, 0.1667, 0.1054], ["C", 0.1667, 0.6667, 0.1186], ["C", 0.3333, 0.0, 0.1186], ["C", 0.1667, 0.1667, 0.1186], ["C", 0.3333, 0.5, 0.1186], ["C", 0.5, 0.8333, 0.1186], ["C", 0.5, 0.3333, 0.1186], ["C", 0.6667, 0.6667, 0.1186], ["C", 0.8333, 0.0, 0.1186], ["C", 0.6667, 0.1667, 0.1186], ["C", 0.8333, 0.5, 0.1186], ["C", 0.0, 0.8333, 0.1186], ["C", 0.0, 0.3333, 0.1186], ["Si", 0.1667, 0.6667, 0.1581], ["Si", 0.3333, 0.0, 0.1581], ["Si", 0.1667, 0.1667, 0.1581], ["Si", 0.3333, 0.5, 0.1581], ["Si", 0.5, 0.8333, 0.1581], ["Si", 0.5, 0.3333, 0.1581], ["Si", 0.6667, 0.6667, 0.1581], ["Si", 0.8333, 0.0, 0.1581], ["Si", 0.6667, 0.1667, 0.1581], ["Si", 0.8333, 0.5, 0.1581], ["Si", 0.0, 0.8333, 0.1581], ["Si", 0.0, 0.3333, 0.1581], ["C", 1.0, 0.5, 0.1711], ["C", 0.1667, 0.8333, 0.1711], ["C", 0.0, 0.0, 0.1711], ["C", 0.1667, 0.3333, 0.1711], ["C", 0.3333, 0.6667, 0.1711], ["C", 0.3333, 0.1667, 0.1711], ["C", 0.5, 0.5, 0.1711], ["C", 0.6667, 0.8333, 0.1711], ["C", 0.5, 1.0, 0.1711], ["C", 0.6667, 0.3333, 0.1711], ["C", 0.8333, 0.6667, 0.1711], ["C", 0.8333, 0.1667, 0.1711], ["Si", 1.0, 0.5, 0.2108], ["Si", 0.1667, 0.8333, 0.2108], ["Si", 0.0, 0.0, 0.2108], ["Si", 0.1667, 0.3333, 0.2108], ["Si", 0.3333, 0.6667, 0.2108], ["Si", 0.3333, 0.1667, 0.2108], ["Si", 0.5, 0.5, 0.2108], ["Si", 0.6667, 0.8333, 0.2108], ["Si", 0.5, 1.0, 0.2108], ["Si", 0.6667, 0.3333, 0.2108], ["Si", 0.8333, 0.6667, 0.2108], ["Si", 0.8333, 0.1667, 0.2108], ["C", 0.1667, 0.6667, 0.224], ["C", 0.3333, 0.0, 0.224], ["C", 0.1667, 0.1667, 0.224], ["C", 0.3333, 0.5, 0.224], ["C", 0.5, 0.8333, 0.224], ["C", 0.5, 0.3333, 0.224], ["C", 0.6667, 0.6667, 0.224], ["C", 0.8333, 0.0, 0.224], ["C", 0.6667, 0.1667, 0.224], ["C", 0.8333, 0.5, 0.224], ["C", 0.0, 0.8333, 0.224], ["C", 0.0, 0.3333, 0.224], ["H", 0.1667, 0.6667, 0.2464], ["H", 0.3333, 0.0, 0.2464], ["H", 0.1667, 0.1667, 0.2464], ["H", 0.3333, 0.5, 0.2464], ["H", 0.5, 0.8333, 0.2464], ["H", 0.5, 0.3333, 0.2464], ["H", 0.6667, 0.6667, 0.2464], ["H", 0.8333, 0.0, 0.2464], ["H", 0.6667, 0.1667, 0.2464], ["H", 0.8333, 0.5, 0.2464], ["H", 0.0, 0.8333, 0.2464], ["H", 0.0, 0.3333, 0.2464], ["O", 0.3497, 0.6757, 0.6079], ["Zr", 0.6186, 0.1446, 0.8762], ["O", 0.501, 0.994, 0.608], ["Ca", 0.6678, 0.1415, 0.6381], ["O", 0.3733, 0.4986, 0.7761], ["Ca", 0.6732, 0.6771, 0.639], ["O", 0.2787, 0.5995, 0.9041], ["O", 0.0551, 0.6671, 0.7736], ["O", 0.6753, 0.3354, 0.9651], ["O", 0.4336, 0.1164, 0.7517], ["O", 0.2605, 0.3059, 0.7222], ["O", 0.2169, 0.8567, 0.7174], ["Ca", 0.4354, 0.3454, 0.7545], ["O", 0.6773, 0.1688, 0.9169], ["O", 0.1504, 0.8149, 0.6095], ["O", 0.8839, 0.8704, 0.8576], ["Ca", 0.3535, 0.0002, 0.9339], ["Ca", 0.3446, 0.8333, 0.6366], ["O", 0.0011, 0.3362, 0.9149], ["O", 0.8115, 0.1147, 0.6727], ["O", 0.3505, 0.6911, 0.9667], ["Zr", 0.0793, 0.6778, 0.6995], ["O", 0.8887, 0.653, 0.7158], ["O", 0.633, 0.3447, 0.7161], ["O", 0.3972, 0.7657, 0.7842], ["Zr", 0.056, 0.6508, 0.8168], ["O", 0.6994, 0.0763, 0.8467], ["O", 0.1404, 0.6322, 0.6606], ["Ca", 0.5848, 0.9165, 0.8118], ["O", 0.1377, 0.8714, 0.8184], ["O", 0.6926, 0.1255, 0.7861], ["O", 0.4832, 0.4705, 0.6761], ["O", 0.6703, 0.3216, 0.609], ["Zr", 0.6706, 0.937, 0.696], ["Ca", 0.9902, 0.2581, 0.7048], ["Zr", 0.6727, 0.5339, 0.6995], ["O", 0.341, 0.1593, 0.9638], ["O", 0.4941, 0.5113, 0.9641], ["Zr", 0.6505, 0.2214, 0.7504], ["O", 0.5105, 0.926, 0.6713], ["Ca", 0.9833, 0.1518, 0.6379], ["Zr", 0.088, 0.4667, 0.8795], ["O", 0.8362, 0.6716, 0.6079], ["O", 0.6607, 0.8479, 0.9653], ["O", 0.8952, 0.3821, 0.8582], ["O", 0.0004, 0.5041, 0.6088], ["Ca", 0.7185, 0.3254, 0.8174], ["O", 0.8503, 0.5931, 0.8209], ["Ca", 0.6533, 0.4969, 0.9374], ["Zr", 0.8382, 0.3438, 0.9376], ["Ca", 0.7889, 0.5227, 0.8706], ["O", 0.034, 0.7957, 0.6647], ["O", 0.8167, 0.6599, 0.9658], ["Zr", 0.5176, 0.6952, 0.7597], ["Zr", 0.8344, 0.0731, 0.7635], ["O", 0.658, 0.6177, 0.8959], ["O", 0.1583, 0.9782, 0.9116], ["Ca", 0.3309, 0.5683, 0.6964], ["O", 0.1765, 0.3684, 0.6695], ["O", 0.7721, 0.5366, 0.6599], ["O", 0.9869, 0.9938, 0.9629], ["O", 0.1523, 0.3101, 0.6073], ["Ca", 0.1107, 0.4829, 0.7623], ["O", 0.9879, 0.4937, 0.9667], ["O", 0.6249, 0.8716, 0.9014], ["O", 0.5128, 0.5156, 0.6088], ["O", 0.3803, 0.1546, 0.6678], ["O", 0.4893, 0.7539, 0.7226], ["Ca", 0.8178, 0.6003, 0.7628], ["O", 0.833, 0.1834, 0.9663], ["Ca", 0.9542, 0.8926, 0.6989], ["Zr", 0.6838, 0.7795, 0.8723], ["O", 0.4096, 0.994, 0.8824], ["Ca", 0.9608, 0.2417, 0.8303], ["Ca", 0.1693, 0.0032, 0.6372], ["O", 0.6129, 0.581, 0.7389], ["Ca", 0.7925, 0.0171, 0.9357], ["O", 0.8693, 0.0109, 0.7256], ["Ca", 0.2767, 0.8774, 0.7652], ["Ca", 0.1742, 0.925, 0.8668], ["Ca", 0.4309, 0.0434, 0.7029], ["Ca", 0.9308, 0.8837, 0.8124], ["O", 0.5203, 0.7252, 0.8446], ["O", 0.6377, 0.0555, 0.7263], ["O", 0.7055, 0.8451, 0.78], ["Ca", 0.1756, 0.5103, 0.9446], ["O", 0.8585, 0.5138, 0.9151], ["O", 0.3315, 0.1646, 0.608], ["O", 0.1686, 0.329, 0.9663], ["O", 0.9005, 0.2776, 0.7488], ["O", 0.8254, 0.152, 0.6079], ["Zr", 0.2796, 0.2635, 0.6836], ["Ca", 0.1697, 0.1657, 0.9382], ["Ca", 0.1845, 0.4905, 0.6315], ["O", 0.1659, 0.3764, 0.8557], ["O", 0.967, 0.0985, 0.7947], ["Ca", 0.506, 0.3353, 0.634], ["O", 0.9908, 0.9895, 0.6087], ["O", 0.6023, 0.3015, 0.8587], ["Ca", 0.3183, 0.5352, 0.8198], ["O", 0.0887, 0.0885, 0.6736], ["O", 0.1828, 0.8389, 0.9646], ["O", 0.149, 0.6758, 0.859], ["O", 0.0846, 0.4751, 0.8087], ["Ca", 0.3864, 0.7784, 0.8756], ["Zr", 0.9619, 0.6363, 0.6359], ["Ca", 0.5016, 0.6874, 0.9355], ["O", 0.6624, 0.3792, 0.7762], ["O", 0.7176, 0.7761, 0.683], ["O", 0.1206, 0.5294, 0.7159], ["Ca", 0.9961, 0.7868, 0.9378]]}, "definitions": "The barrier for holes is the channel's valence edge less the insulator's, and that for electrons is the insulator's conduction edge less the channel's. By our own rule, the glass's valence edge passes over one filled level for every 20 anions, which in oxides usually puts it 0.2 to 0.7 eV under the highest, and with nitrogen can put it further. Its conduction edge passes over up to as many empty levels that are spread over fewer than ten atoms.", "run_times": ["r²SCAN and HSE06 on the channel's crystal (8 atoms): 8 s on 16 vCPUs (Intel Xeon).", "melt, quench and vibrations of the glass with PET-MAD, 6 runs (108 atoms): 2,008 to 2,227 s each on 4 vCPUs (AMD EPYC).", "r²SCAN relaxation of the glass in the DFT code, 6 runs (108 atoms): 171 to 905 s each on 16 vCPUs (Intel Xeon).", "levels of the glass in the DFT code, once with HSE06 and twice with dielectric-dependent PBE0, 6 runs (108 atoms): 386 to 726 s each on 16 vCPUs (Intel Xeon).", "melt and quench of the insulator on the channel with PET-MAD, 10 runs (279 atoms): 789 to 1,570 s each on 16 vCPUs (AMD EPYC, Intel Xeon).", "r²SCAN relaxation of the stack in the DFT code, 10 runs (375 atoms): 189 to 492 s each on 16 vCPUs (Intel Xeon)."]}